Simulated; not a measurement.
{"formula": "MoO3", "space_group": "Pna2_1", "property": "point defect", "of": {"defect": "Yb on Mo's site"}, "method": {"name": "r²SCAN supercell at one k-point, searched from several starting structures in PBEsol, corrected for its size, and set against HSE06's band edges", "program": "VASP 6.6.1, with our DFT code for the band edges and the permittivity, and pydefect 0.10.1 for the correction", "known_error": "Levels of a 4f shell weren't checked against measurement, but in r²SCAN Eu's lay 1.1 and 2.9 eV nearer the valence band, in two crystals, than an empirical model of spectra puts them; formation energies were 0.5 eV off for Schottky and Frenkel pairs, nearly all in halides, and a like calculation of neutral oxygen vacancies was 0.8 eV off."}, "notes": ["Charges from 0 to −4 were calculated, in a supercell of 64 atoms whose images lie 10.6 Å apart. There, at one mean-value k-point, away from Γ, VASP relaxed 15 defect structures with PBEsol, and then, with r²SCAN, the best at each charge that the defect held. A relaxation stops, often at its first step in the second functional, once it is predicted to gain under 4 meV more in the first or 8 meV in the second, and that gain is counted. One that runs out of steps may have up to 50 meV left. The size correction (after Kumagai and Oba) uses a static permittivity of 10 to 125 by axis.", "Each charge's spin was chosen at a k-point that splits degenerate levels, and in PBEsol unless another came close there, so a higher one may be the true one. Only the nearest neighbours are listed, so longer bonds may be left out.", "The remaining notes are on the crystal's structure and ground state.", "The gap in r²SCAN is typically 20 to 30% too narrow, by our tests."], "caution": "Some of these results are doubtful; see the notes after them.", "values": {"stable_charges": null, "transition_levels": null, "formation_energy_with_fermi_level_at_valence_band_top_eV": null, "formation_energy_with_fermi_level_in_mid_gap_eV": null}, "structure": {"cell": {"a": 5.587, "b": 5.423, "c": 7.163}, "sites": [["Mo", "4a", 0.0834, 0.006, 0], ["O", "4a", 0.0083, 0.9309, 0.2479], ["O", "4a", 0.1987, 0.2867, 0.4594], ["O", "4a", 0.2488, 0.271, 0.0362]], "relaxed_in": "r²SCAN", "starting_structure": "a calculated one from the Materials Project"}, "ground_state": {"method": "r²SCAN", "program": "our DFT code", "energy_above_hull_meV_per_atom": 0, "magnetic_order": "none"}, "notes_on_the_results": {"notes": ["The band edges are HSE06's, by our DFT code, 3.1 eV apart. Aligned by the mean electrostatic potential, HSE06's valence-band top lies 0.65 eV below r²SCAN's, and its conduction-band bottom 0.24 eV above r²SCAN's, whose gap is 2.19 eV with the supercell's settings. Unless it is said below, a deep level stays put while those edges move, so its depth changes by that edge's shift.", "The defect's levels aren't settled, since at a charge of 0, −2 and −4 a run didn't finish or didn't settle.", "The study goes on without counting those runs of the defect, so none of the numbers below is settled. That leaves no calculated state at a charge of 0 and −4, though one there may be stable. It may lie far lower, so any formation energy below may be far too high, and any charge beyond those that were calculated is a guess. As the Fermi level rises through the gap, the defect's charge goes from 0 to −1, then −2, then −3. (0/−1) isn't settled: at a charge of 0, a state that holds its hole may be missing. (−1/−2) lies 1.45 eV above the valence-band top and 1.63 eV below the conduction-band bottom. (−2/−3) lies 1.50 eV above the valence-band top and 1.58 eV below the conduction-band bottom. It isn't known whether the defect can turn positive.", "At a charge of −3, with one unpaired electron and 94% of the atoms' spin on one Yb, it has 6 O at 2.12 to 2.32 Å, where Mo had 6 O at 1.73 to 2.26 Å. At a charge of −2, with two unpaired electrons and 82% of the atoms' spin on one Yb and one O, it has 6 O at 2.07 to 2.29 Å, where Mo had 6 O at 1.73 to 2.26 Å. At a charge of −1, with three unpaired electrons and 79% of the atoms' spin on one Yb and two O, it has 6 O at 2.11 to 2.21 Å, where Mo had 6 O at 1.73 to 2.26 Å, and lies 0.3 Å off the site.", "Formation energy, not settled: 5.53 eV with the Fermi level in mid-gap (7.12 eV or less at the valence-band top and 0.91 eV at the conduction-band bottom), under the conditions of growth that favour the defect most, with chemical potentials, counted from the elements at 0 K, of −7.85 eV for Yb and −4.98 eV for Mo, in equilibrium with O₂ gas at 1000 K and 1 bar and solid Yb₂Mo₃O₁₂ (structure by analogy).", "At a charge of −2 the defect can capture an electron from the conduction-band bottom, which frees 1.58 eV. Its luminescence isn't settled, since its levels aren't, so these numbers are only for information. The atoms then move, by 3.0 amu^½ Å in mass-weighted distance, and give 1.16 eV to phonons, so the emission peaks at 0.42 eV. Of that relaxation, 0.40 eV is the correction for the cell's size, mostly for the ions' polarisation beyond it. The motion and its forces are only those within the cell. By the forces that set off that motion, the phonons' mean energy is 56 meV, and so the Huang–Rhys factor is 21. That makes the band 0.60 eV wide at half its height in the cold, and 0.67 eV at 300 K. The two states' parabolas cross 0.04 eV up, which is the classical barrier to capture without light. Any error in HSE06's gap passes into these energies.", "At a charge of 0, −2 and −4 at least one starting structure didn't settle, or rearranged the whole cell, and is left out. Where Yb has a partly filled d or f shell, its levels are less sure, since r²SCAN misplaces such a shell. Spin–orbit coupling is left out, though it is strong in the f shell of Yb.", "The remaining notes are on the crystal's structure and ground state.", "The crystal's relaxation began in space group Pc with 16 atoms in the primitive cell, and ended within 0.03 Å of the higher symmetry of space group Pna2_1."]}, "run_times": {"this_property": ["Our DFT code, r²SCAN single point (16 atoms, 48 k-points): 7 s on 4 vCPUs (AMD EPYC).", "Our DFT code, HSE06 single point with band energies (16 atoms, 54 k-points, bands at 3 k-points): 83 s on 16 vCPUs (AMD EPYC).", "Our DFT code, r²SCAN single point with band energies (16 atoms, 96 k-points, bands at 4 k-points): 16 s on 4 vCPUs (AMD EPYC).", "Our DFT code, r²SCAN DFPT Γ-point phonons, permittivity and Born charges with their ground state (16 atoms, 72 k-points, further k-points of its own for the field's response): 53 s on 16 vCPUs (AMD EPYC).", "Our DFT code, r²SCAN DFPT Γ-point phonons with their ground state (16 atoms, 280 k-points): 2.0 min on 16 vCPUs (AMD EPYC).", "pydefect, finite-size charge corrections, 12 runs: 2 to 4 s each on 4 vCPUs, summing to 33 s.", "Its runs, timed or not, include those on the perfect crystal, and any on an element, but not those behind its hull of competing phases."]}}